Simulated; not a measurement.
{"formula": "Ba4GeAs4", "space_group": "P4_2/nmc", "property": "Bader charges", "method": {"name": "r²SCAN+rVV10, with Bader's analysis of the density", "program": "our DFT code", "known_error": "In our tests on over 100 crystals, our DFT code's and VASP's mean charges of an element differed by 0.01 e in the median, and by about 0.3 e at most, in perchlorates, where our DFT code's match a calculation with all the electrons."}, "notes": ["A Bader charge is not an oxidation state: in a salt it's usually smaller, and in an alloy it also counts how the atoms share the space.", "Our own script averages the atoms' charges, and gives any maximum of the density on a bond between two like atoms of a non-metal or metalloid to those atoms."], "caution": "The crystal's structure or ground state is in some doubt; see the notes after the results.", "values": {"mean_charges_e": {"Ba": 1.33, "Ge": 0.27, "As": -1.39}, "mean_basin_volumes_Å3": {"Ba": 29.9, "Ge": 17.4, "As": 41.0}}, "structure": {"origin_choice": 2, "cell": {"a": 9.39, "c": 6.825}, "sites": [["Ba", "8g", 0.25, 0.0174, 0.5637], ["Ge", "2a", 0.75, 0.25, 0.75], ["As", "8g", 0.25, 0.5277, 0.0512]], "relaxed_in": "r²SCAN+rVV10", "starting_structure": "a calculated one from the Alexandria database"}, "ground_state": {"method": "r²SCAN+rVV10", "program": "our DFT code", "energy_above_hull_meV_per_atom": 29, "magnetic_order": "none"}, "notes_on_the_results": {"notes": ["The remaining notes are on the crystal's structure and ground state.", "The crystal lies 29 meV per atom above another structure of this formula, a measured one (COD 1536005) in space group P-43n.", "In r²SCAN+rVV10, a gap as narrow as this crystal's is often half the real one, or less."]}, "run_times": {"this_property": ["Our DFT code, r²SCAN+rVV10 single point with Bader charges (18 atoms, 72 k-points): 56 s on 4 vCPUs (AMD EPYC)."]}}